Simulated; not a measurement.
{"formula": "YTe3", "space_group": "Cmcm", "property": "sound speeds, the Debye temperature, and rough estimates of the thermal conductivity", "method": {"name": "Christoffel's equation for sound, starting from the crystal as relaxed in LDA", "program": "dft", "run_in": "LDA", "by_quantity": ["Debye temperature, longitudinal speed of sound, transverse speed of sound: LDA, from the elastic constants"], "in_general": "The elastic constants, from strained cells in the ground state's own method, give the speeds and the Debye temperature. Cahill's model gives the conductivity of a glass, and Slack's formula a rough one for the crystal, with no scattering calculated and the anharmonicity guessed from Poisson's ratio. In our test on 51 measured crystals, with r²SCAN's elastic constants, Slack's was typically off by a factor of 2.6, either way. The ground state's own program gives the stresses. Our own scripts fit the elastic constants to them, and apply the published formulas.", "caveats": ["LDA has no long-range dispersion forces, so any speed that rests on contacts between neutral layers, chains or molecules is unsure."]}, "notes": ["LDA has no long-range dispersion forces, so any speed that rests on contacts between neutral layers, chains or molecules is unsure."], "caution": "Some of these results are doubtful; see the notes after them.", "values": {"longitudinal_sound_speed_of_a_polycrystal_in_km/s": 3.44, "shear_sound_speed_of_a_polycrystal_in_km/s": 1.92, "Debye_mean_of_the_sound_speeds_in_km/s": 2.03, "highest_sound_speed_in_any_direction_in_km/s": 4.7, "lowest_sound_speed_in_any_direction_in_km/s": 1.48, "acoustic_impedance_of_a_polycrystal_in_MRayl": 23.8, "Debye_temperature_from_the_elastic_constants_in_K": 198, "least_lattice_thermal_conductivity_at_300_K_by_Cahill's_model_in_W/(m_K)": 0.42, "lattice_thermal_conductivity_at_300_K_by_Slack's_formula_in_W/(m_K)": null}, "structure": {"cell": {"a": 4.194, "b": 25.064, "c": 4.311}, "sites": [["Y", "4c", 0, 0.1692, 0.25], ["Te", "4c", 0, 0.2943, 0.25], ["Te", "4c", 0, 0.5717, 0.25], ["Te", "4c", 0, 0.9275, 0.25]], "relaxed_in": "LDA", "starting_structure": "a calculated one from the Materials Project"}, "notes_on_the_results": {"notes": ["Sound, from the elastic constants by the DFT code's LDA: in a polycrystal 3.44 km/s lengthwise and 1.92 in shear, from a bulk modulus of 48.0 GPa, a shear modulus of 25.5 GPa and a density of 6.91 g/cm³. Its acoustic impedance is 23.8 MRayl.", "The three waves' speeds in km/s are 3.96, 2.91 and 1.53 along a; 2.91, 1.53 and 1.48 along b; 4.04, 2.91 and 1.48 along c. Over all directions they range from 1.48 to 4.70.", "Debye temperature: 198 K, from a mean speed of 2.03 km/s, which is over the single crystal's directions and weights the slowest waves most.", "Cahill's model gives 0.42 W/(m K) at 300 K for the conductivity that its lattice would have as a glass, which is roughly the least that it could have.", "In LDA it is a metal, whose electrons carry and scatter heat, so Slack's estimate is left out.", "A strain moves atoms by up to 0.08 Å, so a constant may depend on the strain's size."]}, "run_times": {"this_calculation": ["LDA relaxation in a fixed cell for the elastic constants, 7 runs (8 atoms, 16×16×16 k-mesh): from 1.9 min (3 steps) to 8.1 min (6 steps) on 16 vCPUs, summing to 39 min.", "LDA single point for the elastic constants (8 atoms, 16×16×16 k-mesh): 24 s on 16 vCPUs (AMD EPYC).", "Together these used 10 vCPU-hours."]}}